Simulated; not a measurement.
{"formula": "PdSeO3", "space_group": "P2_1/m", "property": "point defect", "of": {"defect": "interstitial H"}, "method": {"name": "r²SCAN+rVV10 supercell at one k-point, searched from several starting structures in PBEsol, corrected for its size, and set against HSE06's band edges", "program": "VASP 6.6.1, with our DFT code for the band edges and the permittivity, and pydefect 0.10.1 for the correction", "known_error": "This sort of defect wasn't checked systematically, but donors' levels deeper than 0.1 eV were 0.4 eV from measured ones on average, and anion vacancies' 0.6 eV; formation energies were 0.5 eV off for Schottky and Frenkel pairs, nearly all in halides, and a like calculation of neutral oxygen vacancies was 0.8 eV off."}, "notes": ["Charges from +1 to −1 were calculated, in a supercell of 60 atoms whose images lie 9.9 Å apart. There, at one mean-value k-point, away from Γ, VASP relaxed eleven defect structures with PBEsol, and then, with r²SCAN+rVV10, the best at each charge that the defect held. A relaxation stops, often at its first step in the second functional, once it is predicted to gain under 4 meV more in the first or 8 meV in the second, and that gain is counted. One that runs out of steps may have up to 50 meV left. The size correction (after Kumagai and Oba) uses a static permittivity of 5.1 to 7.5 by axis.", "Steam and hydrogen's other gaseous compounds are counted only as solids at 0 K, so in a crystal that hydrogen reduces easily the true formation energy is higher.", "The remaining notes are on the crystal's structure and ground state.", "In our tests on compounds of Rh, Ir, Pd, Pt or Au with oxygen or a halogen, the gap in r²SCAN+rVV10 was typically 30 to 50% narrower than HSE06's, which may itself be too wide."], "caution": "Some of these results are doubtful; see the notes after them.", "values": {"host_band_gap_eV": 2.84, "stable_charges": [1, 0, -1], "transition_levels": [{"charges": "+1/0", "above_valence_band_eV": 1.16, "below_conduction_band_eV": 1.69}, {"charges": "0/-1", "above_valence_band_eV": 2.25, "below_conduction_band_eV": 0.59}], "formation_energy_with_fermi_level_at_valence_band_top_eV": {"+1": 0.1, "0": 1.26, "-1": 3.51}, "formation_energy_with_fermi_level_in_mid_gap_eV": 1.26, "growth_for_these_energies": {"chemical_potentials_from_elements_at_0_K_eV": {"H": -1.14}, "in_equilibrium_with": ["solid PdO from the Materials Project", "solid PdSe₂O₅ from the Materials Project", "solid PdSe from the Materials Project", "solid H₂SeO₃ from the Materials Project"]}, "unpaired_electrons": {"+1": 0, "0": 1, "-1": 0}, "capture_of_a_carrier": {"charge_before": 1, "captures": "electron", "zero_phonon_line_eV": 1.69, "relaxation_energy_eV": 0.67, "mean_phonon_energy_meV": 42, "huang_rhys_factor": 16.0, "classical_barrier_to_nonradiative_capture_eV": 0.39, "emission_peak_if_radiative_eV": 1.02, "emission_width_at_300_K_eV": 0.48}}, "structure": {"cell": {"a": 3.87, "b": 6.385, "c": 6.112, "beta": 96.4}, "sites": [["Pd", "2a", 0, 0, 0], ["Se", "2e", 0.4376, 0.25, 0.6696], ["O", "2e", 0.2926, 0.25, 0.9411], ["O", "4f", 0.2966, 0.5395, 0.2901]], "relaxed_in": "r²SCAN+rVV10", "starting_structure": "a measured one from the Crystallography Open Database"}, "ground_state": {"method": "r²SCAN+rVV10", "program": "our DFT code", "energy_above_hull_meV_per_atom": 5, "magnetic_order": "none"}, "notes_on_the_results": {"notes": ["Aligned by the mean electrostatic potential, HSE06's valence-band top lies 0.87 eV below r²SCAN+rVV10's, and its conduction-band bottom 0.63 eV above r²SCAN+rVV10's, whose gap is 1.34 eV with the supercell's settings. Unless it is said below, a deep level stays put while those edges move, so its depth changes by that edge's shift.", "At a charge of +1, it has 1 O at 1.00 Å. At a charge of 0, with one unpaired electron and 48% of the atoms' spin on one Se, it has 1 O at 0.99 Å, and one Se atom has moved 0.8 Å away from it. At a charge of −1, it has 1 O at 0.99 Å, and one Se atom has moved 1.0 Å away from it.", "By these energies the crystal can't form from O₂ at 1000 K and 1 bar (−1.10 eV for O), so, of the growths that its competing phases allow, the one that needs the least of that gas is taken, whether or not it is the best. These energies put the crystal 5 meV per atom above its competing phases of other formulas, which is within the functional's error, so it is taken as level with them, which narrows the chemical potentials' range or fixes them. From H₂ gas at 1000 K and 1 bar, whatever else that would form, H⁺ costs −0.33 eV with the Fermi level at the valence-band top.", "At a charge of +1 the defect can capture an electron from the conduction-band bottom, which frees 1.69 eV. The atoms then move, by 5.2 amu^½ Å in mass-weighted distance, and give 0.67 eV to phonons, so the emission peaks at 1.02 eV. Of that relaxation, 0.10 eV is the correction for the cell's size, mostly for the ions' polarisation beyond it. The motion and its forces are only those within the cell. By the forces that set off that motion, the phonons' mean energy is 42 meV, and so the Huang–Rhys factor is 16. That makes the band 0.39 eV wide at half its height in the cold, and 0.48 eV at 300 K. The two states' parabolas cross 0.39 eV up, which is the classical barrier to capture without light. Any error in HSE06's gap passes into these energies. Stiff modes rule the phonons' mean energy, so the Huang–Rhys factor is a lower bound. The electron is taken from its band's edge, though by this method it first traps itself in this crystal, by 0.21 eV, which would lower the zero-phonon line by as much. In our tests in GaN, this method's emission peaks were 0.15 to 0.9 eV too low.", "In r²SCAN+rVV10 the lowest state at a charge of −1 came from the proton's own structure, and lies 0.66 eV below the best from the other starting structures. From +1 to that state the H stays bonded to O, and one Se–O bond lengthens from 2.10 to 2.86 Å.", "H is bonded at −1 as it is at +1, so it isn't a hydride there, and the two electrons are on the host.", "The level (0/−1) lies inside r²SCAN's own conduction band, and would leave the gap if it moved with that edge to HSE06's. Only its likeliest places were calculated, so a lower one may have been missed. Only the nearest neighbours are listed, so longer bonds may be left out. In such a compound of Pd, HSE06's gap may be too wide as well as too narrow, and the levels' depths err with it. The edges' error also passes into the formation energies of charged states, and of those with a shallow or localised carrier."]}, "run_times": {"this_property": ["Our DFT code, r²SCAN single point, 2 runs (10 atoms): 4 s (60 k-points) and 9 s (240 k-points) on 4 vCPUs (Intel Xeon 6975P-C).", "Our DFT code, r²SCAN single point with band energies, 4 runs (10 atoms): from 6 s (60 k-points, bands at 29 k-points) to 31 s (60 k-points, bands at 144 k-points) on 4 vCPUs (Intel Xeon), summing to 61 s.", "Our DFT code, HSE06 single point with band energies (10 atoms, 112 k-points, bands at 3 k-points): 76 s on 16 vCPUs (AMD EPYC).", "Our DFT code, r²SCAN DFPT Γ-point phonons, permittivity and Born charges with their ground state (10 atoms, 108 k-points, further k-points of its own for the field's response): 64 s on 4 vCPUs (AMD EPYC 9R45).", "pydefect, finite-size charge corrections, 13 runs: 2 to 3 s each on 4 vCPUs (AMD EPYC), summing to 31 s.", "Its runs, timed or not, include those on the perfect crystal, and any on an element, but not those behind its hull of competing phases."]}}